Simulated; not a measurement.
{"formula": "Ba2SrSeO6", "space_group": "Fm-3m", "property": "point defect", "of": {"defect": "La on Sr's site"}, "method": {"name": "HSE06 supercell at one k-point, with the atoms held where r²SCAN left them after a search in PBEsol, and corrected for its size", "program": "VASP 6.6.1, with our DFT code for the band gap and the permittivities, and pydefect 0.10.1 for the correction"}, "notes": ["Charges from +1 to −1 were calculated, in a supercell of 60 atoms whose images lie 10.3 Å apart. There, at one mean-value k-point, away from Γ, VASP relaxed ten defect structures with PBEsol, and then, with r²SCAN, the best at each charge that the defect held. A relaxation stops, often at its first step in the second functional, once it is predicted to gain under 4 meV more in the first or 8 meV in the second, and that gain is counted. One that runs out of steps may have up to 50 meV left. The size correction (after Kumagai and Oba) uses a static permittivity of 16.8.", "Where La has a partly filled d or f shell, its levels are less sure, since its structures and spins come from semilocal functionals, and a hybrid too can misplace such a shell.", "This La has its usual valence at a charge of +1, so at −1 the last electrons may be trapped on the host's atoms beside it. Only the nearest neighbours are listed, so longer bonds may be left out.", "The remaining notes are on the crystal's structure and ground state.", "The gap in r²SCAN is typically 20 to 30% too narrow, by our tests."], "caution": "Some of these results are doubtful; see the notes after them.", "structure": {"cell": {"a": 8.379}, "sites": [["Ba", "8c", 0.25, 0.25, 0.25], ["Sr", "4a", 0, 0, 0], ["Se", "4b", 0.5, 0.5, 0.5], ["O", "24e", 0.2838, 0, 0]], "relaxed_in": "r²SCAN", "starting_structure": "a calculated one from the Materials Project"}, "values": {"host_band_gap_eV": 4.57, "stable_charges": null, "transition_levels": [{"charges": "+1/-1", "above_valence_band_eV": null, "below_conduction_band_eV": null}]}, "ground_state": {"method": "r²SCAN", "program": "our DFT code", "energy_above_hull_meV_per_atom": 0, "magnetic_order": "none"}, "notes_on_the_results": {"notes": ["VASP then ran HSE06 on two of the defect's structures and on the perfect cell, with the atoms held. Those are the states that were stable in r²SCAN or might become so, with any other spin that lay lowest in PBEsol but that neither of the two could hold, and the hybrid hasn't tested any other charge. The valence-band top is the perfect cell's highest level, moved by r²SCAN's step from its k-point to the true top, and the gap of 4.6 eV is HSE06's by our DFT code.", "The study in r²SCAN has these doubts. At a charge of −1, but for the move of the conduction-band bottom to HSE06's, electrons are bound hardly more deeply than in the perfect crystal, if at all, and may lie on the host. So that charge isn't counted. Whether a charge more negative than 0 is stable isn't known, since that turns on an energy that this method can't give. The hybrid ran only on its structures, so a level beside a charge of −1 isn't settled here either.", "As the Fermi level rises through the gap, the defect's charge seems to go from +1 to −1. (+1/−1) isn't settled: at a charge of 0, the search for a trapped electron found only one that has at most a quarter of its orbital on any one atom, and whose depth this method can't give. Such a carrier can still be a small polaron that one atom shares with its neighbours. By r²SCAN or r²SCAN+rVV10, with the self-interaction taken out, most that we examined had over two thirds of their orbital on seven atoms. Whatever that state's energy, the charges +1 and −1 cross 3.57 eV above the valence-band top and 0.99 eV below the conduction-band bottom, so the donor level is at least that deep. The charge of −1 may not be stable at all, since the state at a charge of 0 may lie lower.", "Counting from the valence-band top, the study from r²SCAN's energies, in the same gap, has (+1/−1) unsettled at 3.50 eV. Not all of that study's levels are settled.", "At a charge of +1, it has 6 O at 2.34 Å, where Sr had 6 O at 2.38 Å. At a charge of −1, it has 6 O at 2.12 to 2.36 Å, where Sr had 6 O at 2.38 Å.", "At a charge of −1, HSE06 leaves a force of 0.8 eV/Å, net of any in the perfect cell, on an atom, so that state might gain up to some tenths of an eV by relaxing.", "HSE06 often makes so wide a gap too narrow, by a few tenths of an eV or, in the widest, by over 2 eV, so levels may lie further from one edge or both than is given, and one just inside the true gap may be missed."], "on_the_method": {"known_error": "Twenty donors' levels were 0.13 eV from measured ones on average, but the eight deeper than 0.1 eV were 0.3 off and the worst 1.2."}}, "run_times": {"this_property": ["Our DFT code, r²SCAN single point (10 atoms, 4×4×4 k-mesh): 4 s on 4 vCPUs (AMD EPYC 9R45).", "Our DFT code, HSE06 single point with band energies (10 atoms, 4×4×4 k-mesh, bands at 1 k-point): 20 s on 16 vCPUs (Intel Xeon).", "Our DFT code, r²SCAN single point with band energies (10 atoms, 5×5×5 k-mesh, bands at 4 k-points): 9 s on 4 vCPUs (Intel Xeon).", "Our DFT code, r²SCAN DFPT Γ-point phonons, permittivity and Born charges with their ground state (10 atoms, 4×4×4 k-mesh, further k-points of its own for the field's response): 54 s on 4 vCPUs (Intel Xeon Platinum 8488C).", "pydefect, finite-size charge corrections, 15 runs: 1 to 2 s each on 4 vCPUs (AMD EPYC), summing to 27 s.", "Its runs, timed or not, include those on the perfect crystal, and the semilocal search for the defect's structures."]}}